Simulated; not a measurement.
{"formula": "KCuCl4", "space_group": "P2_1/c", "property": "spin–orbit splittings at the band edges", "method": {"name": "r²SCAN with spin–orbit coupling", "program": "dft", "known_error": "In our tests on 11 semiconductors with no atom heavier than tellurium, r²SCAN's split-off energies were typically 5% under the measured ones (in Carrier and Wei, arXiv:cond-mat/0403409), while its gaps are usually too narrow, and its spin splittings have had only one test against measurement (Sakano et al., arXiv:1205.3005)."}, "notes": ["The bands, and so the gap, were made self-consistent with spin–orbit coupling, with no atom moved.", "The crystal has an inversion, which with time reversal keeps every level twofold, so no band's spins are split.", "Coordinates of k are in the reciprocal axes of the conventional cell."], "caution": "The crystal's structure or ground state is in some doubt; see the notes after the results.", "structure": {"cell": {"a": 6.726, "b": 5.582, "c": 9.234, "beta": 120.4}, "sites": [["K", "2a", 0, 0, 0], ["Cu", "2d", 0.5, 0, 0.5], ["Cl", "4e", 0.1304, 0.016, 0.3839], ["Cl", "4e", 0.4645, 0.7057, 0.3337]], "relaxed_in": "r²SCAN+rVV10", "starting_structure": "a calculated one from the Alexandria database"}, "values": {"r²SCAN_gap_without_the_coupling_eV": 1.01, "r²SCAN_gap_with_the_coupling_eV": 1.01, "valence_top_at": "near k = (0.33, 0, −0.33)", "conduction_bottom_at": "Γ", "valence_spin_splitting_meV": 0, "valence_spin_splitting_coefficient_α_eV_Å": 0, "conduction_spin_splitting_meV": 0, "conduction_spin_splitting_coefficient_α_eV_Å": 0}, "ground_state": {"method": "r²SCAN+rVV10", "program": "dft", "energy_above_hull_meV_per_atom": 28, "magnetic_order": "none"}, "notes_on_the_results": {"notes": ["Without the coupling, neither edge is a threefold level that lies clear of the other bands, so no split-off energy is given.", "The remaining notes are on the crystal's structure and ground state.", "At its size, the gap in r²SCAN+rVV10 is typically 20 to 40% too narrow, by our tests, and can be under half the real one."]}, "run_times": {"this_property": ["r²SCAN single point, 2 runs (12 atoms): 9 s (36 k-points) and 27 s (144 k-points) on 4 vCPUs (Intel Xeon).", "r²SCAN single point with band energies (12 atoms, 36 k-points, bands at 93 k-points): 9 s on 16 vCPUs (Intel Xeon).", "r²SCAN single point with band energies (12 atoms, 36 k-points, bands at 38 k-points): 18 s on 4 vCPUs (Intel Xeon).", "r²SCAN+SOC single point with band energies (12 atoms, 36 k-points, with a search for the band edges over many further k-points): 10 s on 16 vCPUs (AMD EPYC).", "Together these used 8.7 vCPU-minutes."]}}